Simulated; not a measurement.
{"formula": "SrMgAu2Ga", "space_group": "I-4m2", "property": "orbital make-up of the electronic states", "method": {"name": "r²SCAN, with Löwdin's projections of the states", "program": "our DFT code", "known_error": "In our tests on 61 crystals, our DFT code and VASP agreed within 0.05 eV on a centre and 1 point on a share nine times in ten, but another choice of orbitals often changes a share by 10 to 60% of itself, and typically moves a centre by 0.1 eV, or by 0.3 for an early metal's d and 0.7 for a metal's p."}, "notes": ["Our DFT code projects the states on free atoms' orbitals, made orthogonal by Löwdin's method, and our own script averages over energy, so counts and shares are approximate.", "A shell's centre is the mean energy of the middle 80% of its filled states, over all its element's atoms, and its marks are the means around their 10% and 90% points. Its count includes its share of the bonds, so a formally empty shell has one too.", "Energies are from the Fermi level, and states are counted down to −12 eV, or −17 for Ga 4s and Ga 4p. A shell may have gaps between its marks, so its centre is a mean and needn't be a level. Weight in a distant band can pull a mark far out, and the centre too.", "Densities of states are of both spins, and are converged to about 5%, except beside narrow peaks and in dips. Those at the Fermi level are averaged over about 0.1 eV, so beside a steep edge they take in its tail.", "The rest of the states lies in shells that aren't named, such as most elements' outer s, or in no orbital, as between the atoms. Most metals' empty p shells aren't projected on, so their neighbours' counts and shares take in part of that weight.", "The empty d shell of Sr is projected on for the shares, and not for the counts.", "The d shell of Sr is wide enough to take in part of the neighbours' states, so its weight at the Fermi level can be too high.", "These states are calculated without spin–orbit coupling, which would split Au 5d."], "structure": {"cell": {"a": 4.329, "c": 11.967}, "sites": [["Sr", "2a", 0, 0, 0], ["Mg", "2c", 0, 0.5, 0.25], ["Au", "4e", 0, 0, 0.3827], ["Ga", "2d", 0, 0.5, 0.75]], "relaxed_in": "r²SCAN", "starting_structure": "a calculated one from the Alexandria database"}, "values": {"filled_shells": {"Au 5d": {"electrons_per_atom": 9.7, "centre_eV": -5.04, "lower_mark_eV": -5.8, "upper_mark_eV": -4.1}, "Ga 4s": {"electrons_per_atom": 1.6, "centre_eV": -6.2, "lower_mark_eV": -8.6, "upper_mark_eV": -1.6}, "Ga 4p": {"electrons_per_atom": 2.8, "centre_eV": -2.94, "lower_mark_eV": -6.1, "upper_mark_eV": -0.3}}, "states_at_the_fermi_level_per_eV_per_atom": 0.5, "mean_states_per_eV_per_atom_in_ranges_from_the_fermi_level": {"−1.5 to 0 eV": 0.4, "−0.3 to 0 eV": 0.43, "0 to 0.3 eV": 0.52, "0 to 1.5 eV": 0.44}, "shares_at_the_fermi_level_percent": {"Ga 4p": 30, "Sr 4d": 28, "Au 5d": 7, "Ga 4s": 3, "the rest": 33}, "states_at_the_fermi_level_per_eV_per_atom_of_its_element": {"Sr 4d": 0.69, "Au 5d": 0.083, "Ga 4s": 0.07, "Ga 4p": 0.76}}, "ground_state": {"method": "r²SCAN", "program": "our DFT code", "energy_above_hull_meV_per_atom": 22, "magnetic_order": "none"}, "notes_on_the_results": {"notes": ["Within 1.5 eV of the Fermi level the density of states, per eV and atom and averaged over about 0.1 eV, is highest (0.53) at +0.50 eV. It stays above half of that from −1.58 to +1.48 eV, which reaches beyond those 1.5 eV. Within 1.5 eV of the Fermi level it is lowest (0.26) at the upper end of that range."]}, "run_times": {"this_property": ["Our DFT code, r²SCAN single point with density of states, 2 runs (5 atoms, 9×9×9 k-mesh, 16×16×16 k-mesh for the density of states): 80 to 83 s each on 4 vCPUs (AMD EPYC).", "Of these, the runs added for the analysis of the shells (methods run: r²SCAN) used 5.3 vCPU-minutes.", "Of these, the runs added for the analysis of the Fermi level (methods run: r²SCAN) used 5.5 vCPU-minutes.", "A calculation may also rest on runs that weren't added for it."]}}